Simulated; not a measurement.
{"series": "Na through openings in monolayer 1T-SnS₂", "what_changes": "the opening", "about": "These values are gathered from the members' own records, and the series may have further members that aren't given here. A pair of members is compared in the methods that have both. The methods disagree on it if two put it in opposite orders, each by more than any stated margin, and it's otherwise too close to tell if one is within that margin. Signs are counted likewise. A percentage is null where the mean size is within the margin. Agreement between methods doesn't show that they're right.", "quantities": [{"quantity": "the barrier for one neutral atom to pass through, from where it lands on the upper face (0 where it falls into the opening; a low one can hide a deep trap, as it leaves out the energy to get away), in eV", "methods_and_checks": ["Plane-wave PAW DFT in our DFT code, on a neutral, free-standing sheet. r²SCAN+rVV10 (in TaS₂ and NbS₂, rev-vdW-DF2) relaxed the minima and paths, which the learned potential PET-MAD-S 1.6 proposed, and the other functionals are single points at its structures. The barriers are unchecked, as we found no measured one for a metal's passage through a known opening. Against related measurements, mostly on supported sheets or bulk crystals, r²SCAN+rVV10 missed two of our marks. Taking a top under the free atom's energy plus 0.3 eV as passable, it gave 4 of 5 reported outcomes (3 of them inferred with DFT's help), but not the only one that was blocked, Au at bilayer silica. For K on graphene it gave a binding 46% (0.46 eV) stronger, and a height just over 7% lower, than those on graphite, against marks of 25% and 7%. It met our marks on 6 bond lengths in graphene's holes (1.2% off on average; 4 are EXAFS fits of N-doped carbon powders) and on adatoms' sites and magnetism (5 of 6 right, but not Co's site). The search can miss a lower path or minimum. A second one, with other random starts and twice the effort, moved 5 of 58 random cases' barriers by over 0.1 eV: one down by 0.4 eV (53%), and four up by 8 to 14%. Another learned potential led DFT to a barrier over 0.1 eV lower in 2 of 27 (by 4 to 5%), and to such a deeper minimum in 1 of 28 (by 7% of its binding). Cells about twice as large moved 10 barriers by 0.05 eV on average (1.5% of their mean, but 45% of the smallest), and their binding energies by up to 7%, though the cases that depend most on the k-mesh weren't among them. In 4 cases VASP, on the same structures, differed by up to 0.02 eV in the barrier (at most 8%) and up to 0.13 eV in the binding energy (29% of that one)."], "members": [{"member": "no defect", "r²SCAN+rVV10": 4.02, "HSE06+rVV10": 4.01, "rev-vdW-DF2": 3.55, "RPBE": 3.28}, {"member": "one S vacancy in the upper face", "note": "A trap lies on the path, out of which the atom has to climb about 1.8 eV in r²SCAN+rVV10, more than the barrier from above.", "r²SCAN+rVV10": 1.58, "HSE06+rVV10": 1.63, "rev-vdW-DF2": 1.34, "RPBE": 1.12}, {"member": "two S vacancies, one in each face and as close as they can be", "r²SCAN+rVV10": 1.48, "HSE06+rVV10": 1.56, "rev-vdW-DF2": 1.34, "RPBE": 1.12}], "agreement": {"margin": 0.1, "all methods": {"on_each_member's_sign": {"agree": 3, "disagree": 0}, "on_each_pair's_order": {"agree": 2, "disagree": 0, "too_close_to_tell": 1}}, "HSE06+rVV10 against r²SCAN+rVV10": {"on_each_member's_sign": {"agree": 3, "disagree": 0}, "on_each_pair's_order": {"agree": 2, "disagree": 0, "too_close_to_tell": 1}, "mean_difference": 0.04, "mean_absolute_difference_as_percent_of_the_mean_size": 2.0, "mean_absolute_difference_in_changes_between_members_as_percent_of_their_mean_size": 3.5}, "rev-vdW-DF2 against r²SCAN+rVV10": {"on_each_member's_sign": {"agree": 3, "disagree": 0}, "on_each_pair's_order": {"agree": 2, "disagree": 0, "too_close_to_tell": 1}, "mean_difference": -0.283, "mean_absolute_difference_as_percent_of_the_mean_size": 12.0, "mean_absolute_difference_in_changes_between_members_as_percent_of_their_mean_size": 13.0}, "RPBE against r²SCAN+rVV10": {"on_each_member's_sign": {"agree": 3, "disagree": 0}, "on_each_pair's_order": {"agree": 2, "disagree": 0, "too_close_to_tell": 1}, "mean_difference": -0.52, "mean_absolute_difference_as_percent_of_the_mean_size": 22.0, "mean_absolute_difference_in_changes_between_members_as_percent_of_their_mean_size": 15.0}}}, {"quantity": "the atom's binding energy in the deepest minimum that was found at the opening with the sheet's atoms in their places, from the free atom (positive where it binds), in eV", "methods_and_checks": ["Plane-wave PAW DFT in our DFT code, on a neutral, free-standing sheet. r²SCAN+rVV10 (in TaS₂ and NbS₂, rev-vdW-DF2) relaxed the minima and paths, which the learned potential PET-MAD-S 1.6 proposed, and the other functionals are single points at its structures. The barriers are unchecked, as we found no measured one for a metal's passage through a known opening. Against related measurements, mostly on supported sheets or bulk crystals, r²SCAN+rVV10 missed two of our marks. Taking a top under the free atom's energy plus 0.3 eV as passable, it gave 4 of 5 reported outcomes (3 of them inferred with DFT's help), but not the only one that was blocked, Au at bilayer silica. For K on graphene it gave a binding 46% (0.46 eV) stronger, and a height just over 7% lower, than those on graphite, against marks of 25% and 7%. It met our marks on 6 bond lengths in graphene's holes (1.2% off on average; 4 are EXAFS fits of N-doped carbon powders) and on adatoms' sites and magnetism (5 of 6 right, but not Co's site). The search can miss a lower path or minimum. A second one, with other random starts and twice the effort, moved 5 of 58 random cases' barriers by over 0.1 eV: one down by 0.4 eV (53%), and four up by 8 to 14%. Another learned potential led DFT to a barrier over 0.1 eV lower in 2 of 27 (by 4 to 5%), and to such a deeper minimum in 1 of 28 (by 7% of its binding). Cells about twice as large moved 10 barriers by 0.05 eV on average (1.5% of their mean, but 45% of the smallest), and their binding energies by up to 7%, though the cases that depend most on the k-mesh weren't among them. In 4 cases VASP, on the same structures, differed by up to 0.02 eV in the barrier (at most 8%) and up to 0.13 eV in the binding energy (29% of that one)."], "members": [{"member": "no defect", "r²SCAN+rVV10": 2.37, "HSE06+rVV10": 2.2, "rev-vdW-DF2": 2.29, "RPBE": 1.98}, {"member": "one S vacancy in the upper face", "r²SCAN+rVV10": 2.77, "HSE06+rVV10": 2.64, "rev-vdW-DF2": 2.58, "RPBE": 2.29}, {"member": "two S vacancies, one in each face and as close as they can be", "note": "In r²SCAN+rVV10 a minimum away from the opening lies 0.12 eV deeper.", "r²SCAN+rVV10": 2.33, "HSE06+rVV10": 2.19, "rev-vdW-DF2": 2.13, "RPBE": 1.86}], "agreement": {"margin": 0.1, "all methods": {"on_each_member's_sign": {"agree": 3, "disagree": 0}, "on_each_pair's_order": {"agree": 2, "disagree": 0, "too_close_to_tell": 1}}, "HSE06+rVV10 against r²SCAN+rVV10": {"on_each_member's_sign": {"agree": 3, "disagree": 0}, "on_each_pair's_order": {"agree": 2, "disagree": 0, "too_close_to_tell": 1}, "mean_difference": -0.147, "mean_absolute_difference_as_percent_of_the_mean_size": 5.9, "mean_absolute_difference_in_changes_between_members_as_percent_of_their_mean_size": 9.1}, "rev-vdW-DF2 against r²SCAN+rVV10": {"on_each_member's_sign": {"agree": 3, "disagree": 0}, "on_each_pair's_order": {"agree": 2, "disagree": 0, "too_close_to_tell": 1}, "mean_difference": -0.157, "mean_absolute_difference_as_percent_of_the_mean_size": 6.3, "mean_absolute_difference_in_changes_between_members_as_percent_of_their_mean_size": 27.3}, "RPBE against r²SCAN+rVV10": {"on_each_member's_sign": {"agree": 3, "disagree": 0}, "on_each_pair's_order": {"agree": 2, "disagree": 0, "too_close_to_tell": 1}, "mean_difference": -0.447, "mean_absolute_difference_as_percent_of_the_mean_size": 17.9, "mean_absolute_difference_in_changes_between_members_as_percent_of_their_mean_size": 20.5}}}]}